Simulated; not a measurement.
{"formula": "NaCuUS4", "space_group": "P2_1/m", "property": "magnetic ground state among collinear orders", "method": {"name": "r²SCAN", "program": "dft", "known_error": "On compounds of Ce, Yb and the actinides in our tests, it told rightly whether a magnet has a net moment or is an antiferromagnet in 29 of 41, and gave moments to 30 of 43 that have no magnetic order. Its competing phases and elements may have used any of our builds. Put on one zero, their energies agreed within 0.13 meV per atom in nine of ten, but about one magnetic run in fifty ended in another state."}, "notes": ["The moments are spins alone, and a site's is that within a sphere whose radius is about 0.4 of its atom's shortest bond.", "A label such as S1 counts that element's sites, in the structure's order.", "The values with spin–orbit coupling rest on a further run, with no atom moved and the spins started along c. All the others leave it out. A small change in an actinide's spin doesn't show that the coupling matters little.", "A partly filled 5f shell has several states in r²SCAN, and a calculation can end in one that is up to 0.1 eV per atom above the lowest, with another gap and another ranking of the magnetic orders.", "The moments on uranium are the spins alone, without the orbital moment, which opposes the spin and is usually as large or larger. The real moments on uranium, and their order, may be quite different, or they may vanish.", "r²SCAN puts the filled 5f levels of uranium too high and the empty ones too low, which can close a gap.", "r²SCAN can give a metal moments that are too large, or that the real one lacks, and can choose the wrong order."], "caution": "Some of these results are doubtful; see the notes after them.", "structure": {"cell": {"a": 6.745, "b": 5.397, "c": 8.536, "beta": 110.47}, "sites": [["Na", "2e", 0.1958, 0.25, 0.4505], ["Cu", "2e", 0.7247, 0.25, 0.8018], ["U", "2e", 0.2226, 0.25, 0.9348], ["S", "2e", 0.9272, 0.25, 0.6447], ["S", "2e", 0.9264, 0.25, 0.0803], ["S", "4f", 0.4642, 0.5203, 0.7815]], "relaxed_in": "r²SCAN", "starting_structure": "a calculated one from the Alexandria database"}, "values": {"magnetic_order": "antiferromagnetic", "kind_of_order_is_decided_in_this_method": false, "net_moment_μB_per_formula_unit": 0.0, "site_moments_μB": {"Cu": [0.04, -0.04], "U": [1.48, -1.48], "S1": [0.06, -0.06], "S2": [0.08, -0.08]}, "with_spin_orbit": {"sizes_of_spin_moments_μB": {"U": 1.34}}, "without_it_on_the_same_k_points": {"sizes_of_spin_moments_μB": {"U": 1.49}}, "list_of_orders": [{"order": "the ground state's order (spins opposed in none of the U–U pairs at 4.43 Å, none at 5.40 Å, none at 6.74 Å and all at 7.47 Å)", "energy_meV_per_magnetic_atom": -0.5}, {"order": "parallel spins", "energy_meV_per_magnetic_atom": 0}, {"order": "spins opposed in 1/4 of the U–U pairs at 4.43 Å, half at 5.40 Å, half at 6.74 Å and 1/4 at 7.47 Å", "energy_meV_per_magnetic_atom": 5.8}, {"order": "spins opposed in half of the U–U pairs at 4.43 Å, all at 5.40 Å, none at 6.74 Å and half at 7.47 Å", "energy_meV_per_magnetic_atom": 12.5}]}, "ground_state": {"method": "r²SCAN", "program": "dft", "energy_above_hull_meV_per_atom": 73}, "notes_on_the_results": {"notes": ["By their coarse meshes of k-points, the list's energies can be several meV off.", "The magnetic order is undecided, since the lowest states are too close to rank with confidence. One of them has a net moment of 1.4 μB per formula unit, and the values are for another. Spins are parallel out to 6.74 Å, and opposed in all of the U–U pairs at 7.47 Å and in all at 8.54 Å. The spins form (001) layers 1.0 to 7.0 Å apart, two up and two down. The pairs that S bridges at over 140° are U–S–U at 5.40 Å (141°), all parallel.", "This is the lowest state found from 17 collinear starts. The list's distances and energies, per U, are from rougher runs with fewer k-points, on the structure relaxed from parallel spins. With the full k-points, and relaxed only where that promised a gain, this state lies 0.7 meV per U below parallel spins. Relaxing this order promised next to no gain, so its structure is the one to which the parallel start relaxed. The list leaves out further states, from +15.2 up.", "Spin–orbit coupling takes the ground state's density of states at the Fermi level from 0.15 to 0.22 per eV per atom."]}}